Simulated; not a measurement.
{"formula": "Yb3Ge8", "space_group": "P-1", "property": "orbital make-up of the electronic states", "method": {"name": "r²SCAN, with Löwdin's projections of the states", "program": "our DFT code", "known_error": "In our tests on 61 crystals, our DFT code and VASP agreed within 0.05 eV on a centre and 1 point on a share nine times in ten, but another choice of orbitals often changes a share by 10 to 60% of itself, and typically moves a centre by 0.1 eV, or by 0.3 for an early metal's d and 0.7 for a metal's p."}, "notes": ["Our DFT code projects the states on free atoms' orbitals, made orthogonal by Löwdin's method, and our own script averages over energy, so counts and shares are approximate.", "A shell's centre is the mean energy of the middle 80% of its filled states, over all its element's atoms, and its marks are the means around their 10% and 90% points. Its count includes its share of the bonds, so a formally empty shell has one too.", "Energies are from the Fermi level, and states are counted down to −12 eV, or −17 for Yb 5d, Ge 4s and Ge 4p. A shell may have gaps between its marks, so its centre is a mean and needn't be a level. Weight in a distant band can pull a mark far out, and the centre too.", "Densities of states are of both spins, and are converged to about 5%, except beside narrow peaks and in dips. Those at the Fermi level are averaged over about 0.1 eV, so beside a steep edge they take in its tail.", "The rest of the states lies in shells that aren't named, such as most elements' outer s, or in no orbital, as between the atoms. Most metals' empty p shells aren't projected on, so their neighbours' counts and shares take in part of that weight.", "The d shell of Yb is wide enough to take in part of the neighbours' states, so its weight in the filled states and at the Fermi level can be too high.", "These states are calculated without spin–orbit coupling, which would split Yb 4f.", "The remaining notes are on the crystal's structure and ground state.", "r²SCAN binds trivalent Yb too weakly, by about 0.6 eV for each Yb atom beyond its usual error, and divalent YbCl₂ by 0.4, in our tests against measurement. It also puts Yb's filled 4f levels too high, which narrows the gap of a compound of divalent Yb or closes it."], "caution": "The crystal's structure or ground state is in some doubt; see the notes after the results.", "values": {"filled_shells": {"Yb 5d": {"electrons_per_atom": 1.9, "centre_eV": -4.08, "lower_mark_eV": -10.4, "upper_mark_eV": -0.6}, "Yb 4f": {"electrons_per_atom": 13.7, "centre_eV": -0.32, "lower_mark_eV": -0.4, "upper_mark_eV": -0.2}, "Ge 4s": {"electrons_per_atom": 1.3, "centre_eV": -8.46, "lower_mark_eV": -11.5, "upper_mark_eV": -3.8}, "Ge 4p": {"electrons_per_atom": 2.6, "centre_eV": -3.13, "lower_mark_eV": -8.2, "upper_mark_eV": -0.9}}, "states_at_the_fermi_level_per_eV_per_atom": 0.64, "mean_states_per_eV_per_atom_in_ranges_from_the_fermi_level": {"−1.5 to 0 eV": 2.85, "−0.3 to 0 eV": 5.19, "0 to 0.3 eV": 0.34, "0 to 1.5 eV": 0.29}, "shares_at_the_fermi_level_percent": {"Yb 4f": 59, "Ge 4p": 25, "Yb 5d": 13, "Ge 4s": 3, "the rest": 1}, "states_at_the_fermi_level_per_eV_per_atom_of_its_element": {"Yb 5d": 0.3, "Yb 4f": 1.38, "Ge 4s": 0.024, "Ge 4p": 0.22}}, "structure": {"cell": {"a": 7.353, "b": 7.446, "c": 10.364, "alpha": 69, "beta": 70.39, "gamma": 64.64}, "sites": [["Yb", "2i", 0.162, 0.4076, 0.2262], ["Yb", "2i", 0.1715, 0.8199, 0.3721], ["Yb", "2i", 0.3192, 0.064, 0.7792], ["Ge", "2i", 0.1282, 0.8578, 0.074], ["Ge", "2i", 0.1704, 0.8038, 0.687], ["Ge", "2i", 0.1787, 0.4085, 0.93], ["Ge", "2i", 0.1784, 0.394, 0.5164], ["Ge", "2i", 0.3251, 0.0471, 0.4737], ["Ge", "2i", 0.3291, 0.0549, 0.0809], ["Ge", "2i", 0.3757, 0.6268, 0.9077], ["Ge", "2i", 0.3794, 0.4637, 0.6379]], "relaxed_in": "r²SCAN", "starting_structure": "a measured one from the Crystallography Open Database"}, "ground_state": {"method": "r²SCAN", "program": "our DFT code", "energy_above_hull_meV_per_atom": 17, "magnetic_order": "none"}, "notes_on_the_results": {"notes": ["Within 1.5 eV of the Fermi level the density of states, per eV and atom and averaged over about 0.1 eV, is highest (14.75) at −0.30 eV. It stays above half of that from −0.42 to −0.23 eV. Within 1.5 eV of the Fermi level it is lowest (0.20) at +0.35 eV.", "The remaining notes are on the crystal's structure and ground state.", "Spin–orbit coupling takes the ground state's density of states at the Fermi level from 0.64 to 1.73 per eV per atom. So large a change may come from a sharp peak, and is then unreliable."]}, "run_times": {"this_property": ["Our DFT code, r²SCAN single point with density of states (22 atoms, 144 k-points, 700-point k-mesh for the density of states): 14 min on 16 vCPUs (AMD EPYC)."]}}